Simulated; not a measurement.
{"series": "Al(CH3)3F* + TiF3* → Al(CH3)2F* + Ti(CH3)F3*, on the clean faces of conductors", "what_changes": "the face", "about": "These values are gathered from the members' own records, and the series may have further members that aren't given here. A pair of members is compared in the methods that have both. The methods disagree on it if two put it in opposite orders, each by more than any stated margin, and it's otherwise too close to tell if one is within that margin. Signs are counted likewise. A percentage is null where the mean size is within the margin. Agreement between methods doesn't show that they're right.", "quantities": [{"quantity": "the reaction's energy, in eV", "methods_and_checks": ["Plane-wave PAW DFT. rev-vdW-DF2 made the structures and vibrations, from starts that learned potentials proposed, and r²SCAN+rVV10, optB88-vdW and RPBE are single points on those structures. optB88-vdW is close kin to rev-vdW-DF2, so their agreement shows little, and RPBE has no dispersion, so it binds large fragments too weakly. A star marks what is adsorbed. Each fragment is alone in its cell on a clean face, where a film that grows is crowded and rough. Energies are electronic, with no zero-point energy unless they say so. Against 9 binding energies of H, O and small molecules on Ru, Rh and Ir, derived from measurements, the mean absolute error was 0.33 eV (29% of the mean size) in rev-vdW-DF2, 0.49 (43%) in r²SCAN+rVV10, 0.33 (29%) in optB88-vdW and 0.29 (25%) in RPBE. In rev-vdW-DF2, all of them were too strong. RPBE's error is mostly that of NH₃ and two alkanes, which it binds too weakly or not at all. In rev-vdW-DF2, 7 differences between them of over 0.2 eV (0.61 on average) were 25% off, and 100% had the right sign. So rev-vdW-DF2 missed our pass mark (0.2 eV and 25%, with differences under 50% off and 85% right in sign). Trends between faces are barely tested. No measured case had a halogen, a precursor or a large ligand, or was on Mo or a compound. In all 26 whole reactions that were checked against tabulated enthalpies (of metal halides, carbonyls and RuO₄), all four methods put the way from the gaseous precursor to the film too far uphill, by a mean 1.6 to 1.9 eV a molecule (47% to 57% of the mean size). Their spread doesn't show this error, and how it's shared among the steps is unknown."], "members": [{"member": "Al₃Ti(110)", "note": "TiF3* has a moment in r²SCAN+rVV10 that differs from rev-vdW-DF2's by over 2 μB, so that energy may include the slab's own magnetism.", "rev-vdW-DF2": -1.04, "r²SCAN+rVV10": -1.09, "optB88-vdW": -0.89, "RPBE": -0.64}, {"member": "γ-TiAl(110)", "note": "TiF3* has a moment, but r²SCAN+rVV10 would make the whole slab a magnet. So that method ran without spin, and its energy includes rev-vdW-DF2's change with spin, of -0.01 eV. TiF3* has a moment in RPBE that differs from rev-vdW-DF2's by over 2 μB, so that energy may include the slab's own magnetism.", "rev-vdW-DF2": -1.04, "r²SCAN+rVV10": -1.29, "optB88-vdW": -0.91, "RPBE": -0.67}], "agreement": {"margin": 0.05, "all methods but RPBE": {"on_each_member's_sign": {"agree": 2, "disagree": 0}, "on_each_pair's_order": {"agree": 0, "disagree": 0, "too_close_to_tell": 1}}, "all methods": {"on_each_member's_sign": {"agree": 2, "disagree": 0}, "on_each_pair's_order": {"agree": 0, "disagree": 0, "too_close_to_tell": 1}}, "r²SCAN+rVV10 against rev-vdW-DF2": {"on_each_member's_sign": {"agree": 2, "disagree": 0}, "on_each_pair's_order": {"agree": 0, "disagree": 0, "too_close_to_tell": 1}, "mean_difference": -0.15, "mean_absolute_difference_as_percent_of_the_mean_size": 14.4, "mean_absolute_difference_in_changes_between_members_as_percent_of_their_mean_size": null}, "optB88-vdW against rev-vdW-DF2": {"on_each_member's_sign": {"agree": 2, "disagree": 0}, "on_each_pair's_order": {"agree": 0, "disagree": 0, "too_close_to_tell": 1}, "mean_difference": 0.14, "mean_absolute_difference_as_percent_of_the_mean_size": 13.5, "mean_absolute_difference_in_changes_between_members_as_percent_of_their_mean_size": null}, "RPBE against rev-vdW-DF2": {"on_each_member's_sign": {"agree": 2, "disagree": 0}, "on_each_pair's_order": {"agree": 0, "disagree": 0, "too_close_to_tell": 1}, "mean_difference": 0.385, "mean_absolute_difference_as_percent_of_the_mean_size": 37.0, "mean_absolute_difference_in_changes_between_members_as_percent_of_their_mean_size": null}}}, {"quantity": "the barrier, as the rise from the reactants to the highest of them, the top and the products, in eV", "methods_and_checks": ["Plane-wave PAW DFT. rev-vdW-DF2 made the structures and vibrations, from starts that learned potentials proposed, and r²SCAN+rVV10, optB88-vdW and RPBE are single points on those structures. optB88-vdW is close kin to rev-vdW-DF2, so their agreement shows little, and RPBE has no dispersion, so it binds large fragments too weakly. A star marks what is adsorbed. Each fragment is alone in its cell on a clean face, where a film that grows is crowded and rough. Energies are electronic, with no zero-point energy unless they say so. Against 15 barriers of small molecules on Ru, Rh, Ir and NiAl, derived from measurements (three are those of functionals that match molecular beams, one of them RPBE), the mean absolute error was 0.41 eV (46% of the mean size) in rev-vdW-DF2, 0.50 (55%) in r²SCAN+rVV10, 0.35 (39%) in optB88-vdW and 0.16 (18%) in RPBE. On average rev-vdW-DF2 put the 7 from the gas 0.56 eV (77%) too low, the 5 splittings on the surface 0.29 eV (31%) too low and the 3 recombinations 0.28 eV (22%) too high. In rev-vdW-DF2, 29 differences between them of over 0.2 eV (0.87 on average) were 58% off, and 86% had the right sign. So rev-vdW-DF2 missed our pass mark (0.2 eV and 25%, with differences under 50% off and 85% right in sign). RPBE met it. Trends between faces are barely tested. No measured case had a halogen, a precursor or a large ligand, or was on Mo or a silicide. In all 26 whole reactions that were checked against tabulated enthalpies (of metal halides, carbonyls and RuO₄), all four methods put the way from the gaseous precursor to the film too far uphill, by a mean 1.6 to 1.9 eV a molecule (47% to 57% of the mean size). Their spread doesn't show this error, and how it's shared among the steps is unknown."], "members": [{"member": "Al₃Ti(110)", "note": "TiF3* has a moment in r²SCAN+rVV10 that differs from rev-vdW-DF2's by over 2 μB, so that energy may include the slab's own magnetism.", "rev-vdW-DF2": 0.13, "r²SCAN+rVV10": 0.26, "optB88-vdW": 0.16, "RPBE": 0.27}, {"member": "γ-TiAl(110)", "note": "TiF3* has a moment, but r²SCAN+rVV10 would make the whole slab a magnet. So that method ran without spin, and its energy includes rev-vdW-DF2's change with spin, of -0.01 eV. TiF3* has a moment in RPBE that differs from rev-vdW-DF2's by over 2 μB, so that energy may include the slab's own magnetism. The minimum just before the top, with the reactants side by side, lies 0.48 eV below them apart, so the barrier from there is that much higher.", "rev-vdW-DF2": 0.58, "r²SCAN+rVV10": 0.46, "optB88-vdW": 0.58, "RPBE": 0.85}], "agreement": {"margin": 0.05, "all methods but RPBE": {"on_each_member's_sign": {"agree": 2, "disagree": 0}, "on_each_pair's_order": {"agree": 1, "disagree": 0}}, "all methods": {"on_each_member's_sign": {"agree": 2, "disagree": 0}, "on_each_pair's_order": {"agree": 1, "disagree": 0}}, "r²SCAN+rVV10 against rev-vdW-DF2": {"on_each_member's_sign": {"agree": 2, "disagree": 0}, "on_each_pair's_order": {"agree": 1, "disagree": 0}, "mean_difference": 0.005, "mean_absolute_difference_as_percent_of_the_mean_size": 35.2, "mean_absolute_difference_in_changes_between_members_as_percent_of_their_mean_size": 55.6}, "optB88-vdW against rev-vdW-DF2": {"on_each_member's_sign": {"agree": 2, "disagree": 0}, "on_each_pair's_order": {"agree": 1, "disagree": 0}, "mean_difference": 0.015, "mean_absolute_difference_as_percent_of_the_mean_size": 4.2, "mean_absolute_difference_in_changes_between_members_as_percent_of_their_mean_size": 6.7}, "RPBE against rev-vdW-DF2": {"on_each_member's_sign": {"agree": 2, "disagree": 0}, "on_each_pair's_order": {"agree": 1, "disagree": 0}, "mean_difference": 0.205, "mean_absolute_difference_as_percent_of_the_mean_size": 57.7, "mean_absolute_difference_in_changes_between_members_as_percent_of_their_mean_size": 28.9}}}]}